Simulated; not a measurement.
{"formula": "Ba3Pt2As4", "space_group": "C2/m", "property": "plasma frequency and Fermi velocity", "method": {"name": "r²SCAN+rVV10", "program": "The DFT code and BoltzTraP2 26.3.1", "known_error": "In our tests on 28 metals, its plasma frequencies missed the measured ones by 13% in the median and were mostly too high, most of all in the magnets Fe and FeSn, at 1.7 and 2.6 times the measured."}, "notes": ["BoltzTraP2 interpolated the bands from 1815 irreducible k-points. The sums over the Fermi surface are at 300 K, without spin–orbit coupling. The plasma frequency is Drude's, unscreened. All electrons are taken to have one mean free path λ, which isn't calculated. Correlations that make electrons heavier are left out."], "structure": {"cell": {"a": 12.065, "b": 4.421, "c": 8.847, "beta": 95.14}, "sites": [["Ba", "2a", 0, 0, 0], ["Ba", "4i", 0.3342, 0, 0.3345], ["Pt", "4i", 0.3838, 0, 0.7116], ["As", "4i", 0.0491, 0, 0.3736], ["As", "4i", 0.2926, 0, 0.9468]], "relaxed_in": "r²SCAN+rVV10", "starting_structure": "a calculated one from the Alexandria database"}, "values": {"plasma_frequency_eV": 2.25, "rms_fermi_velocity_1e5_m_per_s": 3.63, "resistivity_times_mean_free_path_1e-16_ohm_m2": 39.5, "lowest_plasma_frequency_eV": 1.25, "highest_plasma_frequency_eV": 2.9, "resistivity_times_mean_free_path_along_best_axis_1e-16_ohm_m2": 26.0, "resistivity_times_mean_free_path_along_worst_axis_1e-16_ohm_m2": 91.2}, "ground_state": {"method": "r²SCAN+rVV10", "program": "dft", "energy_above_hull_meV_per_atom": 20, "magnetic_order": "none"}, "notes_on_the_results": {"notes": ["The plasma frequency is 2.90 eV along b, 2.30 at 12° from [10−1] and 1.25 at 5° from [101], with a root mean square of 2.25. On their own k-mesh, these sums have 0.38 states per eV and atom at the Fermi level.", "The resistivity times λ is 26.0 × 10⁻¹⁶ Ω m² along b, 37.8 at 14° from [10−1] and 91.2 at 4° from [101], with a harmonic mean of 39.5."]}, "run_times": {"this_property": ["r²SCAN+rVV10 single point with band energies, 7 runs (9 atoms, 200 k-points): from 10 s (bands at 112 k-points) to 43 s (bands at 1,815 k-points) on 16 vCPUs (AMD EPYC), summing to 2.7 min.", "BoltzTraP2, band interpolation and Boltzmann transport, 4 runs (9 atoms, 4 bands): from 2 s (264 irreducible k-points) to 17 s (1,815 irreducible k-points) on 4 vCPUs (AMD EPYC), summing to 26 s.", "Together these used 45 vCPU-minutes."]}}